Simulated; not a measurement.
{"formula": "SnHSe2", "space_group": "Pm", "property": "relaxed structure and formation energy", "method": {"name": "r²SCAN+rVV10", "program": "dft", "known_error": "On layered crystals in our tests, it missed measured formation enthalpies by 0.08 eV per atom and volumes by 1.9% on average. Its competing phases and elements may have used any of our builds. Put on one zero, their energies agreed within 0.13 meV per atom in nine of ten, but about one magnetic run in fifty ended in another state."}, "notes": ["The values with spin–orbit coupling rest on a further run, with no atom moved. All the others leave it out.", "The hull is built from a list of measured and predicted phases of these elements, in the same method. Most of those were relaxed by a learned potential and then loosely by DFT, which in a few left the potential's cell as it was.", "The formation energy leaves out zero-point energy, which matters with so much hydrogen.", "A label such as Sn1 counts that element's sites, in the structure's order.", "Our list of phases has no other structure of this formula, so none was compared."], "caution": "Some of these results are doubtful; see the notes after them.", "structure": {"cell": {"a": 6.721, "b": 4.143, "c": 7.149, "beta": 91.8}, "sites": [["Sn", "1a", 0, 0, 0], ["Sn", "1b", 0.4281, 0.5, 0.8228], ["H", "2c", 0.6122, 0.2456, 0.268], ["Se", "1a", 0.2636, 0, 0.6499], ["Se", "1a", 0.7507, 0, 0.3522], ["Se", "1b", 0.3019, 0.5, 0.1495], ["Se", "1b", 0.7944, 0.5, 0.779]], "relaxed_in": "r²SCAN+rVV10", "before_relaxation": {"source": "a calculated one from the Alexandria database", "space_group": "Pm", "cell": {"a": 6.65, "b": 4.219, "c": 8.41, "beta": 90.14}, "sites": [["Sn", "1a", 0, 0, 0], ["Sn", "1b", 0.4438, 0.5, 0.8505], ["H", "2c", 0.6022, 0.2434, 0.2706], ["Se", "1a", 0.2652, 0, 0.7133], ["Se", "1a", 0.7396, 0, 0.3424], ["Se", "1b", 0.2983, 0.5, 0.1277], ["Se", "1b", 0.8136, 0.5, 0.7898]]}}, "values": {"formation_energy_eV_per_atom": -0.204, "energy_above_hull_meV_per_atom": 130, "cohesive_energy_eV_per_atom": 3.01, "band_gap_eV": 0.06, "gap_is_direct": false, "least_direct_gap_eV": 0.5, "density_g_per_cm3": 4.64, "volume_Å3_per_atom": 24.87, "magnetic_order": "none", "formation_energy_with_spin_orbit_eV_per_atom": -0.199, "band_gap_with_spin_orbit_eV": 0.05, "least_direct_gap_with_spin_orbit_eV": 0.5, "dimensions_of_bonding": 2, "is_polar": true, "nearest_neighbours_Å": {"H–Se": 1.49, "Sn–Se": 2.49}, "neighbours": {"Sn1": "6 Se (2 at 2.93, 3 at 3.07 and 1 at 3.11 Å) [SnSe₆ octahedron, angles 81 to 101°]", "Sn2": "4 Se (1 at 2.49, 1 at 2.51 and 2 at 2.64 Å) [SnSe₄ tetrahedron, angles 104 to 119°]", "H": "1 Se at 1.49 Å, facing 1 Se at 2.46 Å (Se–H···Se 160°)", "Se1": "3 Sn (2 at 2.64 and 1 at 3.11 Å, the nearest two 104° apart)", "Se2": "2 H at 1.49 Å (86° apart) and 1 Sn at 3.07 Å", "Se3": "2 H at 2.46 Å (bonded to other atoms) and 3 Sn (1 at 2.51 and 2 at 3.07 Å)", "Se4": "3 Sn (1 at 2.49 and 2 at 2.93 Å)"}, "shortest_distances_of_other_pairs_Å": {"Sn–Sn": 3.8}, "lowest_mixture_of_other_formulas": [{"formula": "SnSe2", "space_group": "P-3m1", "share_of_atoms": 0.75, "formation_energy_eV_per_atom": -0.443, "structure_is_from": "the Materials Project"}, {"formula": "H2", "space_group": "I4/mmm", "share_of_atoms": 0.25, "formation_energy_eV_per_atom": -0.004, "structure_is_from": "the Materials Project"}], "energy_above_that_mixture_meV_per_atom": 130}, "notes_on_the_results": {"notes": ["DFT reaches this structure both by itself and after a learned potential has taken the relaxation's first steps. No distortion of lower symmetry was looked for, except any that an order of spins or orbitals brings, so the crystal may be unstable against one.", "With a gap as narrow as this crystal's, r²SCAN+rVV10 can put the wrong valley lowest, as it does in Ge.", "The crystal's relaxation moved far from the starting structure.", "Through its 6 Se, Sn1 shares edges with 4 Sn, and corners with 2 Sn (Sn–Se–Sn 113°). Through its 4 Se, Sn2 shares edges with 2 Sn, and corners with 4 Sn (Sn–Se–Sn 104 to 113°).", "The strongest bonds, judged by their lengths, form layers, and the shortest contact between those is Se–Se at 3.69 Å.", "The formation energy is relative to grey Sn, H₂ molecules and trigonal Se.", "No moments survive from a start with parallel spins.", "The band gap is indirect, from the zone-boundary point k = (0, 0, 0.5) to Γ. The least direct gap lies at the zone-boundary point k = (0, 0, 0.5). Here k is in the reciprocal axes of the conventional cell.", "In r²SCAN+rVV10, a gap as narrow as this crystal's is often half the real one, or less."]}, "run_times": {"relaxation_and_ground_state": ["The learned potential PET-MAD, first guess at the structure, which DFT may not use (8 atoms): 9 s on 4 vCPUs (AMD EPYC).", "r²SCAN+rVV10 single point, 5 runs (8 atoms): from 10 s (60 k-points, light settings) to 31 s (144 k-points) on 4 vCPUs (Intel Xeon), summing to 83 s.", "r²SCAN+rVV10 relaxation, 6 runs (8 atoms): from 6 s (90 k-points, 2 steps) to 42 s (450 k-points, 7 steps) on 16 vCPUs, summing to 2.0 min.", "r²SCAN+rVV10 single point with band energies, 2 runs (8 atoms, 216 k-points): 9 s (bands at 337 k-points) and 18 s (bands at 21 k-points) on 16 vCPUs.", "r²SCAN+rVV10+SOC single point with band energies (8 atoms, 144 k-points, bands at 13 k-points): 27 s on 16 vCPUs (Intel Xeon).", "Together these used 53 vCPU-minutes."]}}